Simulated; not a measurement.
{"formula": "Rb2Li3AlO4", "space_group": "Ibam", "property": "relaxed structure and formation energy", "method": {"name": "r²SCAN", "program": "dft", "known_error": "On oxides and halides in our tests, it missed measured formation enthalpies by 0.07 eV per atom and volumes by 1% on average. Its competing phases and elements may have used any of our builds. Put on one zero, their energies agreed within 0.13 meV per atom in nine of ten, but about one magnetic run in fifty ended in another state."}, "notes": ["A learned potential took the relaxation's first steps, and DFT finished it. No distortion of lower symmetry was looked for, except any that an order of spins or orbitals brings, so the crystal may be unstable against one.", "The hull is built from a list of measured and predicted phases of these elements, in the same method. Most of those were relaxed by a learned potential and then loosely by DFT, which in a few left the potential's cell as it was.", "A label such as Li1 counts that element's sites, in the structure's order.", "The formation energy is relative to bcc Rb, bcc Li, fcc Al and O₂ molecules.", "Our list of phases has no other structure of this formula, so none was compared.", "The gap in r²SCAN is typically 20 to 30% too narrow, by our tests."], "values": {"formation_energy_eV_per_atom": -2.218, "energy_above_hull_meV_per_atom": 0, "cohesive_energy_eV_per_atom": 4.34, "band_gap_eV": 4.89, "gap_is_direct": false, "least_direct_gap_eV": 5.04, "density_g_per_cm3": 3.55, "volume_Å3_per_atom": 13.21, "magnetic_order": "none", "dimensions_of_bonding": 3, "is_polar": false, "nearest_neighbours_Å": {"Al–O": 1.78, "Li–O": 1.94, "Rb–O": 3.06}, "neighbours": {"Rb": "8 O (2 at 3.06, 2 at 3.10 and 4 at 3.14 Å) [RbO₈ cube; 2 more O at 3.73 Å]", "Li1": "4 O at 1.94 Å [LiO₄ tetrahedron, angles 93 to 126°]", "Li2": "4 O (2 at 1.99 and 2 at 2.00 Å) [LiO₄, with angles of 90, 105, 106 and 127°]", "Al": "4 O at 1.78 Å [AlO₄ tetrahedron, angles 104 to 121°]", "O": "1 Al at 1.78 Å, 3 Li (1 at 1.94, 1 at 1.99 and 1 at 2.00 Å) and 4 Rb (1 at 3.06, 1 at 3.10 and 2 at 3.14 Å)"}, "shortest_distances_of_other_pairs_Å": {"Li–Li": 2.29, "Li–Al": 2.42, "Rb–Li": 3.23, "Rb–Rb": 3.35, "Rb–Al": 3.36}, "lowest_mixture_of_other_formulas": [{"formula": "RbLi4AlO4", "space_group": "P2_1/c", "share_of_atoms": 0.5, "formation_energy_eV_per_atom": -2.308, "structure_is_by_analogy": true}, {"formula": "Rb3AlO3", "space_group": "C2/m", "share_of_atoms": 0.35, "formation_energy_eV_per_atom": -2.108, "structure_is_from": "the Materials Project"}, {"formula": "Li2O", "space_group": "Fm-3m", "share_of_atoms": 0.15, "formation_energy_eV_per_atom": -1.982, "structure_is_from": "the Materials Project"}], "energy_above_that_mixture_meV_per_atom": -29}, "structure": {"cell": {"a": 4.848, "b": 9.602, "c": 11.352}, "sites": [["Rb", "8j", 0.2311, 0.1298, 0], ["Li", "4a", 0, 0, 0.25], ["Li", "8g", 0, 0.239, 0.25], ["Al", "4b", 0.5, 0, 0.25], ["O", "16k", 0.225, 0.3857, 0.1726]], "relaxed_in": "r²SCAN", "before_relaxation": {"source": "a guess, made by putting other elements into another crystal's structure, and relaxing or resizing it with learned potentials", "space_group": "Ibam", "cell": {"a": 4.86, "b": 9.632, "c": 11.326}, "sites": [["Rb", "8j", 0.2404, 0.1279, 0], ["Li", "4a", 0, 0, 0.25], ["Li", "8g", 0, 0.2393, 0.25], ["Al", "4b", 0.5, 0, 0.25], ["O", "16k", 0.225, 0.3856, 0.1729]]}}, "notes_on_the_results": {"notes": ["Through its 4 O, Li1 shares edges with 2 Li and 2 Al, and corners with 4 Li (Li–O–Li 125°). Through its 4 O, Li2 shares edges with 3 Li and 1 Al, and corners with 2 Li (Li–O–Li 125°) and 2 Al. Through its 4 O, Al shares edges with 4 Li, and corners with 4 Li. That count leaves out Rb.", "The relaxed crystal is itself among the listed phases, one built by analogy with a form of Rb₂Li₃GaO₄.", "No moments survive from a start with parallel spins.", "The band gap is indirect, from the zone-boundary point k = (0, 0, 1) to Γ. The least direct gap lies at Γ. Here k is in the reciprocal axes of the conventional cell."]}, "run_times": {"relaxation_and_ground_state": ["The learned potential PET-MAD, first guess at the structure, which DFT may not use (20 atoms): 9 s on 4 vCPUs (Intel Xeon).", "r²SCAN single point, 2 runs (20 atoms): 13 s (45 k-points, spin-polarised) and 20 s (144 k-points) on 4 vCPUs (Intel Xeon).", "r²SCAN relaxation (20 atoms, 45 k-points, 7 steps): 8 s on 16 vCPUs (AMD EPYC).", "r²SCAN single point with band energies (20 atoms, 45 k-points, bands at 71 k-points): 9 s on 16 vCPUs (Intel Xeon).", "r²SCAN single point with band energies (20 atoms, 45 k-points, bands at 8 k-points): 7 s on 4 vCPUs (Intel Xeon).", "Together these used 7.8 vCPU-minutes."]}}